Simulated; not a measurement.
{"formula": "Ag3AuSeS", "space_group": "I2_13", "property": "point defect", "of": {"defect": "Sr on Ag's site", "site": ["Ag", "12b", 0.8633, 0, 0.25]}, "method": {"name": "HSE06 supercell at one k-point, with the atoms held where r²SCAN left them after a search in PBEsol, and corrected for its size", "program": "VASP 6.6.1, with our DFT code for the band gap and the permittivities, and pydefect 0.10.1 for the correction"}, "notes": ["Only the nearest neighbours are listed, so longer bonds may be left out.", "A shallow level's depth isn't the hybrid's own, since the model takes its mass and permittivity from the study in r²SCAN.", "The remaining notes are on the crystal's structure and ground state.", "r²SCAN puts Cu's and Ag's filled d levels too high, so such a compound's gap is typically 0.6 to 1.1 eV too narrow, and can close."], "caution": "Some of these results are doubtful; see the notes after them.", "structure": {"cell": {"a": 9.905}, "sites": [["Ag", "12b", 0.3694, 0, 0.25], ["Ag", "12b", 0.8633, 0, 0.25], ["Au", "8a", 0.1245, 0.1245, 0.1245], ["Se", "8a", 0.4808, 0.4808, 0.4808], ["S", "8a", 0.2622, 0.2622, 0.2622]], "relaxed_in": "r²SCAN", "starting_structure": "a calculated one from the Materials Project"}, "values": {"host_band_gap_eV": 1.0, "stable_charges": [1, 0], "transition_levels": [{"charges": "+1/0", "above_valence_band_eV": 1.0, "below_conduction_band_eV": 0.0, "kind": "shallow donor"}]}, "ground_state": {"method": "r²SCAN", "program": "our DFT code", "energy_above_hull_meV_per_atom": 5, "magnetic_order": "none"}, "notes_on_the_results": {"notes": ["Charges from +1 to −1 were calculated, in a supercell of 48 atoms whose images lie 9.9 Å apart. There, at one mean-value k-point, away from Γ, VASP relaxed eleven defect structures with PBEsol, and then, with r²SCAN, the best at each charge that the defect held. A relaxation stops, often at its first step in the second functional, once it is predicted to gain under 4 meV more in the first or 8 meV in the second, and that gain is counted. One that runs out of steps may have up to 50 meV left. The size correction (after Kumagai and Oba) uses a static permittivity of 21, from our DFT code's perturbation theory with r²SCAN. That functional gives this crystal a direct gap of only 0.49 eV, so the permittivity is a rough one, from a coarse k-mesh that avoids the points of high symmetry. Of two sites it is on the one that is lowest at a charge of +1, by 0.26 eV in PBEsol. Its other charges were started only there, and on another site its levels may differ.", "VASP then ran HSE06 on two of the defect's structures and on the perfect cell, with the atoms held. Those are the states that were stable in r²SCAN or might become so, and the hybrid hasn't tested any other charge. The valence-band top is the perfect cell's highest level, moved by r²SCAN's step from its k-point to the true top, and the gap of 1.0 eV is HSE06's by our DFT code. These values leave out spin–orbit coupling, which widens the ground state's gap by 0.02 eV.", "As the Fermi level rises through the gap, the defect's charge goes from +1 to 0. (+1/0) is shallow: no deeper state of its electron was found, and a hydrogen-like model with a calculated band mass of 0.22 free-electron masses binds it by under 0.01 eV. No negative state was found to be stable in the gap.", "Counting from the valence-band top, the study from r²SCAN's energies, in the same gap, has (+1/0) shallow, under 0.01 eV from the conduction-band bottom by a hydrogen-like model.", "At a charge of +1, it has 2 S at 2.80 to 2.84 Å, 4 Se at 3.08 to 3.50 Å and 2 Ag at 3.18 Å, where Ag had 2 S at 2.67 Å, 2 Se at 2.92 Å, 4 Ag at 3.01 to 3.06 Å and 2 Au at 3.12 Å (of which 2 Ag are now 3.49 Å away and 2 Au are now 3.55 Å away), and lies 0.6 Å off the site.", "In HSE06 some of the charge is in a band at a charge of 0, so that state is left out.", "At a charge of −1 the extra electrons spread widely from each of the search's usual starting structures that settled in PBEsol, whose conduction band lies too low. So four distorted starting structures were relaxed again at a k-point where that band lies 0.83 eV higher. None gave a settled structure with those electrons localised in the gap. A DX centre isn't ruled out.", "These further numbers aren't settled. A state at a charge of 0 isn't counted, since some of the charge is in a band. If it is counted, then by HSE06's own states, at +1 and 0, (+1/0) lies 0.55 eV inside the conduction band. The energy of so spread an electron depends on the cell. At its one k-point, the perfect crystal's lowest empty level lies 0.72 eV above the conduction-band bottom, and the electron gains up to 0.13 eV by exchange with itself."], "on_the_method": {"known_error": "Twenty donors' levels were 0.13 eV from measured ones on average, but the eight deeper than 0.1 eV were 0.3 off and the worst 1.2."}}, "run_times": {"this_property": ["Our DFT code, HSE06 single point with band energies (24 atoms, 32 k-points, bands at 1 k-point): 2.5 min on 32 vCPUs (Intel Xeon).", "Our DFT code, r²SCAN single point with band energies (24 atoms, 32 k-points, bands at 4 k-points): 40 s on 4 vCPUs (Intel Xeon).", "Our DFT code, r²SCAN DFPT permittivity and Born charges with their ground state (24 atoms, 3×3×3 k-mesh): 20 min on 16 vCPUs (Intel Xeon).", "Our DFT code, r²SCAN DFPT Γ-point phonons with their ground state (24 atoms, 3×3×3 k-mesh): 68 min on 16 vCPUs (AMD EPYC).", "pydefect, finite-size charge corrections, 11 runs: 1 to 3 s each on 4 vCPUs (AMD EPYC), summing to 22 s.", "Its runs, timed or not, include those on the perfect crystal, and the semilocal search for the defect's structures."]}}